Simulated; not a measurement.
{"formula": "ZrPd6Sn", "space_group": "P4/mmm", "property": "relaxed structure and formation energy", "method": {"name": "r²SCAN", "program": "dft", "known_error": "On alloys and other crystals with few anions or none in our tests, it missed measured formation enthalpies by 0.05 eV per atom and volumes by 1.5% on average. Its competing phases and elements may have used any of our builds. Put on one zero, their energies agreed within 0.13 meV per atom in nine of ten, but about one magnetic run in fifty ended in another state."}, "notes": ["A learned potential took the relaxation's first steps, and DFT finished it. No distortion of lower symmetry was looked for, except any that an order of spins or orbitals brings, so the crystal may be unstable against one.", "The values with spin–orbit coupling rest on a further run, with no atom moved. All the others leave it out.", "The hull is built from a list of measured and predicted phases of these elements, in the same method. Most of those were relaxed by a learned potential and then loosely by DFT, which in a few left the potential's cell as it was.", "In our tests the cohesive energies of 22 transition metals missed by 0.4 eV per atom on average, and a compound carries its elements' errors in proportion.", "The states at the Fermi level are averaged over about 0.1 eV.", "A label such as Pd1 counts that element's sites, in the structure's order.", "The formation energy is relative to ω-Zr (lower in r²SCAN than its usual form), fcc Pd (ferromagnetic in r²SCAN, unlike the real metal; the moments lower that metal by about 10 meV per Pd atom) and grey Sn.", "Our list of phases has no other structure of this formula, so none was compared.", "r²SCAN puts grey tin, the reference for Sn, about 0.1 eV per atom too far below white tin, the metal (against the real difference in Mehl et al., arXiv:2010.07168). So a metal's formation energy can be about 0.1 eV too high for each Sn atom, as our fit to measured intermetallics also finds, with a wide scatter. That changes its energy above the hull only where elemental Sn is a competing phase."], "values": {"formation_energy_eV_per_atom": -0.678, "energy_above_hull_meV_per_atom": 0, "cohesive_energy_eV_per_atom": 4.87, "band_gap_eV": 0.0, "states_at_fermi_level_per_eV_per_atom": 0.21, "unenhanced_sommerfeld_coefficient_mJ_per_K2_per_mol_of_atoms": 0.49, "density_g_per_cm3": 11.0, "volume_Å3_per_atom": 16.01, "magnetic_order": "none", "formation_energy_with_spin_orbit_eV_per_atom": -0.674, "band_gap_with_spin_orbit_eV": 0.0, "states_at_fermi_level_with_spin_orbit_per_eV_per_atom": 0.21, "dimensions_of_bonding": 3, "is_polar": false, "nearest_neighbours_Å": {"Pd–Pd": 2.81, "Zr–Pd": 2.81, "Pd–Sn": 2.83}, "neighbours": {"Zr": "12 Pd (8 at 2.81 and 4 at 2.83 Å) [cuboctahedron]", "Pd1": "8 Pd at 2.81 Å and 4 Zr at 2.83 Å [cuboctahedron]", "Pd2": "4 Sn at 2.83 Å and 8 Pd at 2.84 Å [cuboctahedron]", "Pd3": "2 Zr at 2.81 Å, 8 Pd (2 at 2.81, 4 at 2.83 and 2 at 2.84 Å) and 2 Sn at 2.84 Å [cuboctahedron]", "Sn": "12 Pd (4 at 2.83 and 8 at 2.84 Å) [cuboctahedron]"}, "shortest_distances_of_other_pairs_Å": {"Zr–Sn": 3.99}, "lowest_mixture_of_other_formulas": [{"formula": "ZrPd9Sn2", "space_group": "P4/mmm", "share_of_atoms": 0.5, "formation_energy_eV_per_atom": -0.621, "structure_is_from": "Alexandria"}, {"formula": "Zr2Pd9Sn", "space_group": "P4/mmm", "share_of_atoms": 0.5, "formation_energy_eV_per_atom": -0.734, "structure_is_from": "Alexandria"}], "energy_above_that_mixture_meV_per_atom": -1}, "structure": {"cell": {"a": 4.006, "c": 7.98}, "sites": [["Zr", "1a", 0, 0, 0], ["Pd", "1c", 0.5, 0.5, 0], ["Pd", "1d", 0.5, 0.5, 0.5], ["Pd", "4i", 0, 0.5, 0.247], ["Sn", "1b", 0, 0, 0.5]], "relaxed_in": "r²SCAN", "before_relaxation": {"source": "a calculated one from the Alexandria database", "space_group": "P4/mmm", "cell": {"a": 4.043, "c": 8.053}, "sites": [["Zr", "1a", 0, 0, 0], ["Pd", "1c", 0.5, 0.5, 0], ["Pd", "1d", 0.5, 0.5, 0.5], ["Pd", "4i", 0, 0.5, 0.2471], ["Sn", "1b", 0, 0, 0.5]]}}, "notes_on_the_results": {"notes": ["The relaxed crystal is itself among the listed phases, one from Alexandria.", "No lower state came from starting with parallel spins.", "Its electrons could fill whole bands, but these overlap the next by at least 1.68 eV."]}, "run_times": {"relaxation_and_ground_state": ["The learned potential PET-MAD, first guess at the structure, which DFT may not use (8 atoms): 15 s on 4 vCPUs (AMD EPYC).", "r²SCAN single point, 5 runs (8 atoms): from 8 s (294 k-points, light settings) to 17 s (294 k-points, spin-polarised, light settings) on 4 vCPUs (AMD EPYC), summing to 60 s.", "r²SCAN relaxation (8 atoms, 294 k-points, 5 steps): 19 s on 4 vCPUs (AMD EPYC).", "r²SCAN single point with band energies (8 atoms, 384 k-points, bands at 160 k-points): 17 s on 4 vCPUs (AMD EPYC).", "r²SCAN single point with density of states (8 atoms, 144 k-points, 1,152-point k-mesh for the density of states): 19 s on 4 vCPUs (AMD EPYC).", "r²SCAN+SOC single point with density of states (8 atoms, 144 k-points, 1,152-point k-mesh for the density of states): 18 s on 16 vCPUs (AMD EPYC).", "Together these used 13 vCPU-minutes."]}}